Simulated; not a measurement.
{"formula": "K2CrF6", "space_group": "P6_3mc", "property": "relaxed structure and formation energy", "method": {"name": "r²SCAN+U (U = 1 eV on Cr)", "program": "dft", "known_error": "On oxides and halides with a U in our tests, it missed measured formation enthalpies by 0.03 eV per atom and volumes by 1% on average. Its competing phases and elements may have used any of our builds. Put on one zero, their energies agreed within 0.13 meV per atom in nine of ten, but about one magnetic run in fifty ended in another state."}, "notes": ["The hull is built from a list of measured and predicted phases of these elements, in the same method. Most of those were relaxed by a learned potential and then loosely by DFT, which in a few left the potential's cell as it was.", "The energies of the metals with a U, and of O₂, F₂ and Cl₂, each have a shift that is fitted to measured formation enthalpies.", "In our tests on fluorides of Cr and Co, the method favoured the metal's higher valence by about 0.2 eV per metal atom, which bears on the energy above the hull.", "A label such as K1 counts that element's sites, in the structure's order.", "The formation energy is relative to bcc K, Cr's fitted energy and F₂'s fitted energy.", "In our tests on five chlorides and bromides, the gap in r²SCAN with a U was up to 1.5 eV too narrow. We have tested no fluoride, whose gap may be several eV too narrow.", "r²SCAN+U can choose the wrong magnetic order, or give one to a crystal that really has none."], "caution": "Some of these results are doubtful; see the notes after them.", "values": {"formation_energy_eV_per_atom": -2.975, "energy_above_hull_meV_per_atom": 6, "band_gap_eV": 1.2, "gap_is_direct": false, "least_direct_gap_eV": 1.27, "density_g_per_cm3": 3.12, "volume_Å3_per_atom": 14.44, "magnetic_order": "ferromagnetic", "kind_of_order_is_decided_in_this_method": false, "net_moment_μB_per_formula_unit": 2.0, "dimensions_of_bonding": 3, "is_polar": true, "nearest_neighbours_Å": {"Cr–F": 1.83, "K–F": 2.79}, "neighbours": {"K1": "12 F (3 at 2.79, 6 at 2.88 and 3 at 3.02 Å) [KF₁₂ cuboctahedron]", "K2": "12 F (3 at 2.81, 6 at 2.85 and 3 at 2.88 Å) [KF₁₂ anticuboctahedron]", "Cr": "6 F at 1.83 Å [CrF₆ octahedron]", "F1": "1 Cr at 1.83 Å and 4 K (1 at 2.79, 2 at 2.85 and 1 at 3.02 Å)", "F2": "1 Cr at 1.83 Å and 4 K (1 at 2.81 and 3 at 2.88 Å)"}, "shortest_distances_of_other_pairs_Å": {"K–Cr": 3.46, "K–K": 3.9}, "lowest_mixture_of_other_formulas": [{"formula": "K3CrF7", "space_group": "P4/mbm", "share_of_atoms": 0.611, "formation_energy_eV_per_atom": -2.961, "structure_is_by_analogy": true}, {"formula": "KCrF5", "space_group": "Pmc2_1", "share_of_atoms": 0.389, "formation_energy_eV_per_atom": -2.872, "structure_is_by_analogy": true}], "energy_above_that_mixture_meV_per_atom": -48}, "structure": {"cell": {"a": 5.7, "c": 9.238}, "sites": [["K", "2a", 0, 0, 0], ["K", "2b", "1/3", "2/3", 0.2272], ["Cr", "2b", "1/3", "2/3", 0.8424], ["F", "6c", 0.1785, 0.8215, 0.7343], ["F", "6c", 0.4827, 0.5173, 0.9596]], "relaxed_in": "r²SCAN+U (U = 1 eV on Cr)", "before_relaxation": {"source": "a calculated one from the Open Quantum Materials Database", "space_group": "P6_3mc", "cell": {"a": 5.465, "c": 8.841}, "sites": [["K", "2a", 0, 0, 0], ["K", "2b", "1/3", "2/3", 0.2303], ["Cr", "2b", "1/3", "2/3", 0.8487], ["F", "6c", 0.1715, 0.8285, 0.7355], ["F", "6c", 0.4907, 0.5093, 0.9706]]}}, "notes_on_the_results": {"notes": ["DFT reaches this structure both by itself and after a learned potential has taken the relaxation's first steps. No distortion of lower symmetry was looked for, except any that an order of spins or orbitals brings, so the crystal may be unstable against one.", "The lowest orders that were compared lie within 1 meV per magnetic atom of each other, so in this method the crystal would order only below about 10 K, if at all, unless other pairs of spins couple more strongly.", "The crystal lies 6 meV per atom above another structure of this formula, one from OQMD in space group P-3m1. That structure has a formation energy of −2.980 eV per atom and 14.0 Å³ per atom, and is listed with 9 atoms in its primitive cell. On its own mesh of k-points, that structure's gap is 1.1 eV in r²SCAN+U (a full calculation may find another magnetic order, and a gap that differs by about 1 eV).", "The relaxed crystal is itself among the listed phases, one built by analogy with a form of K₂MnF₆.", "The magnetic order is undecided, since the lowest states are too close to rank with confidence.", "Occupations of the d shells' natural orbitals, out of 1 for each spin, with U = 1 eV on Cr: Cr, majority 0.97 × 2, 0.34 × 2, 0.27 and minority 0.29 × 2, 0.19, 0.15 × 2.", "The electrons with a U may settle in several states, and this is the lowest that a search found in this cell.", "The band gap is indirect, from M to Γ. Both edges of the gap belong to the majority spin. The least direct gap within one spin lies at M."]}, "run_times": {"relaxation_and_ground_state": ["The learned potential PET-OMat, first guess at the structure, which DFT may not use (18 atoms): 8 s on 4 vCPUs (AMD EPYC).", "r²SCAN+U single point, 10 runs (18 atoms, spin-polarised): from 23 s (48 k-points, light settings) to 98 s (196 k-points) on 4 vCPUs (Intel Xeon), summing to 5.9 min.", "r²SCAN+U single point, 5 runs (spin-polarised): from 13 s (18 atoms, 196 k-points) to 30 s (36 atoms, 24 k-points, light settings) on 16 vCPUs, summing to 1.7 min.", "r²SCAN+U search for the lowest filling of the orbitals, 3 runs (18 atoms, 18 k-points, spin-polarised, light settings): 32 s to 2.7 min each on 4 vCPUs (Intel Xeon), summing to 5.8 min.", "r²SCAN+U relaxation, 2 runs (18 atoms, 48 k-points, spin-polarised): 10 s (5 steps) and 17 s (6 steps) on 16 vCPUs.", "r²SCAN+U single point (18 atoms, 48 k-points, light settings): 22 s on 4 vCPUs (Intel Xeon).", "r²SCAN+U single point with band energies, 2 runs (18 atoms, 196 k-points, spin-polarised): 20 s (bands at 8 k-points) and 44 s (bands at 49 k-points) on 16 vCPUs (Intel Xeon).", "Together these used 1.7 vCPU-hours."]}}